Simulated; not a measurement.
{"series": "Capture at the levels of C_B in bulk hexagonal BN", "what_changes": "the charge", "about": "These values are gathered from the members' own records, and the series may have further members that aren't given here. A pair of members is compared in the methods that have both. The methods disagree on it if two put it in opposite orders, each by more than any stated margin, and it's otherwise too close to tell if one is within that margin. Signs are counted likewise. A percentage is null where the mean size is within the margin. Agreement between methods doesn't show that they're right.", "quantities": [{"quantity": "the level above the valence band, in eV", "methods_and_checks": ["DFT, in supercells of 120 to 224 sites, with the screened hybrid HSE06, r²SCAN with 1/ε∞ of exact exchange (DD-r²SCAN), the middle-range hybrid HISS and plain r²SCAN. Each has its own band edges and its own curves, along the line between the two charges' minima. A small v is a vacancy. HSE06's levels passed their lab check, missing 55 measured ones, mostly in Si, Ge and GaN, by 0.13 eV on average (10% of the gap), while HISS's and r²SCAN's failed it. HSE06's differences within a host missed by 0.14 eV, nearly their own mean size, its only three in oxides were about 0.4 eV too shallow, and no gate oxide or silicon nitride was checked."], "members": [{"member": "(+1/0)", "note": "Its own record has further notes.", "HSE06": 3.62, "DD-r²SCAN": 4.17, "HISS": 4.04, "r²SCAN": 3.06}, {"member": "(0/-1)", "HSE06": 5.38, "DD-r²SCAN": 6.12, "HISS": 6.01, "r²SCAN": 4.78}], "agreement": {"margin": 0.03, "all methods": {"on_each_member's_sign": {"agree": 2, "disagree": 0}, "on_each_pair's_order": {"disagree": 0}}, "DD-r²SCAN against HSE06": {"on_each_member's_sign": {"agree": 2, "disagree": 0}, "on_each_pair's_order": {"disagree": 0}, "mean_difference": 0.645, "mean_absolute_difference_as_percent_of_the_mean_size": 14.3, "mean_absolute_difference_in_changes_between_members_as_percent_of_their_mean_size": 10.8}, "HISS against HSE06": {"on_each_member's_sign": {"agree": 2, "disagree": 0}, "on_each_pair's_order": {"disagree": 0}, "mean_difference": 0.525, "mean_absolute_difference_as_percent_of_the_mean_size": 11.7, "mean_absolute_difference_in_changes_between_members_as_percent_of_their_mean_size": 11.9}, "r²SCAN against HSE06": {"on_each_member's_sign": {"agree": 2, "disagree": 0}, "on_each_pair's_order": {"disagree": 0}, "mean_difference": -0.58, "mean_absolute_difference_as_percent_of_the_mean_size": 12.9, "mean_absolute_difference_in_changes_between_members_as_percent_of_their_mean_size": 2.3}}}, {"quantity": "the mean of the two charges' relaxation energies, in eV", "methods_and_checks": ["DFT, in supercells of 120 to 224 sites, with the screened hybrid HSE06, r²SCAN with 1/ε∞ of exact exchange (DD-r²SCAN), the middle-range hybrid HISS and plain r²SCAN. Each has its own band edges and its own curves, along the line between the two charges' minima. A small v is a vacancy. These missed their lab check: 20 in HSE06, mostly in GaN, were too large by 0.17 eV on average (53% of their mean), as an offset and not a factor, though changes within a host were good to 28%."], "members": [{"member": "(+1/0)", "note": "Its own record has further notes.", "HSE06": 0.51, "DD-r²SCAN": 0.64, "HISS": 0.63, "r²SCAN": 0.49}, {"member": "(0/-1)", "HSE06": 0.71, "DD-r²SCAN": 0.85, "HISS": 0.83, "r²SCAN": 0.68}], "agreement": {"margin": 0.03, "all methods": {"on_each_member's_sign": {"agree": 2, "disagree": 0}, "on_each_pair's_order": {"disagree": 0}}, "DD-r²SCAN against HSE06": {"on_each_member's_sign": {"agree": 2, "disagree": 0}, "on_each_pair's_order": {"disagree": 0}, "mean_difference": 0.135, "mean_absolute_difference_as_percent_of_the_mean_size": 22.1, "mean_absolute_difference_in_changes_between_members_as_percent_of_their_mean_size": 5.0}, "HISS against HSE06": {"on_each_member's_sign": {"agree": 2, "disagree": 0}, "on_each_pair's_order": {"disagree": 0}, "mean_difference": 0.12, "mean_absolute_difference_as_percent_of_the_mean_size": 19.7, "mean_absolute_difference_in_changes_between_members_as_percent_of_their_mean_size": 0.0}, "r²SCAN against HSE06": {"on_each_member's_sign": {"agree": 2, "disagree": 0}, "on_each_pair's_order": {"disagree": 0}, "mean_difference": -0.025, "mean_absolute_difference_as_percent_of_the_mean_size": 4.1, "mean_absolute_difference_in_changes_between_members_as_percent_of_their_mean_size": 5.0}}}, {"quantity": "the classical barrier to capturing an electron, in eV, where the level is in the gap and the curves give one under 2.5", "methods_and_checks": ["DFT, in supercells of 120 to 224 sites, with the screened hybrid HSE06, r²SCAN with 1/ε∞ of exact exchange (DD-r²SCAN), the middle-range hybrid HISS and plain r²SCAN. Each has its own band edges and its own curves, along the line between the two charges' minima. A small v is a vacancy. These missed their lab check: half of 16 in HSE06 were 0.12 to 2.3 eV where the measured activation energy is under 0.09, so a high one doesn't show that the real capture is slow."], "members": [{"member": "(+1/0)", "note": "Its own record has further notes. HSE06's is over 2.5."}, {"member": "(0/-1)", "DD-r²SCAN": 0.0, "HISS": 0.09}]}]}